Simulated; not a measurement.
{"property": "hyperfine couplings of a paramagnetic defect, as ESR and ENDOR would see them", "host": "monoclinic HfO₂", "formula": "HfO2", "defect": "Ru on a site of Hf", "symbol": "Ru_Hf", "charge": -3, "spin_S": "1/2", "method": "Every coupling is calculated by DFT, and not measured, in the plane-wave PAW program VASP 6.6.1 (a patched build), with the tensors as in Szász, Hornos, Marsman and Gali (Phys. Rev. B 88, 075202). Each is under its method's name: the screened hybrid HSE06; DD-PBE0, an unscreened hybrid with a share of 1/ε∞ = 0.22 of exact exchange (with ε∞ from r²SCAN in our DFT code); the meta-GGA r²SCAN; or the GGA PBEsol. With less exact exchange a trapped carrier tends to spread further. The cell has 144 sites, on r²SCAN's lattice from our DFT code, with the Γ point alone, a cutoff of 400 eV and the PAW files Hf_sv, O and Ru_sv_GW. The starting structure and the spin came from an earlier search over sites, shapes and spins, in r²SCAN and HSE06 in our DFT code. HSE06 relaxed it at that spin, aiming at forces under 0.05 eV/Å. Each method was then made self-consistent at that one structure and spin, from HSE06's orbitals. The contact term includes VASP's perturbative term for the core's polarisation at O and Ru, which VASP finds with a GGA's potential in every method. It leaves out the frozen core's polarisation at Hf. No quadrupole coupling is given for Hf, as the field gradient there depends too much on the PAW file or on spin–orbit coupling. The calculation is scalar-relativistic, with no spin–orbit coupling, and so has no g shift and no orbital term. It has no vibrations either. Nuclear spins, moments and abundances are from EasySpin's table, after Stone (IAEA INDC(NDS)-0658 and 0650).", "lab_check": "For transition-metal guests' own nuclei, the method missed its check against 28 measured couplings: HSE06's median error in a coupling's size was 39%, with 8 within 30%. DD-PBE0's was 39%, r²SCAN's 51% and PBEsol's 48%. Even the 16 d³ and d⁵ ions of V to Fe, which have little orbital moment, were all too small in size in HSE06, by 30 to 57%. The 5 d⁷ and d⁸ ions of Co, Ni and Cu, whose orbital term is left out, were all too large, by 15 to 216%. For nuclei other than transition-metal guests' own, the method passed its check against 73 measured couplings of 45 centres: HSE06's median error in a coupling's size was 7%, with 65 within 30%. DD-PBE0's was 7%, r²SCAN's 10% and PBEsol's 19%. HSE06's median error in 16 measured quadrupole couplings' sizes was 8%, and 58 of 71 centres had the point group of their source's model. Signs weren't checked, and many of the measured values were read from abstracts or from others' tables. Another 8 measured centres have no finished calculation.", "known_error": "In tests in HSE06 on a few centres, the largest coupling of the atom with the most spin changed by up to 7% in a cell twice as large (5 centres, in SiC, AlN, Si₃N₄ and HfO₂), by up to 3% with a higher cutoff and finer grids (9 centres), and by under 1% when relaxed further (10). In the first two of those tests, weaker couplings changed by up to 11% and 6%. All of those were at the Γ point. For five more centres in smaller cells of InGaZnO₄, In₂O₃ and ZnO, three of them at a mean-value point, the higher cutoff and finer grids changed none by over 4%. In narrower gaps the spin reaches further, and the errors are larger: for Se⁺ in Si, in PBEsol, 512 sites on a mesh changed the nearest Si's coupling by about 20%, and a weaker one by over a factor of two. Each PAW file was tested on a few small radicals or free ions, against all-electron X2C in PySCF in the same functional, with the coupling's operator by our own code. Each isotope below has VASP's error in a for the worst test with s-like spin, and for the worst with pure p or d spin, whose a comes from polarisation alone, where there was such a test. Those errors are percentages of the all-electron HSE06 value, and a positive one lies on the side away from zero. With p or d spin, much of r²SCAN's and PBEsol's difference from HSE06 in a is this error in the core's treatment, so b and the atoms' spins compare the functionals more fairly. The field gradients weren't tested in that way. Quadrupole couplings of B, Zn, Ga, Ge and In may be somewhat off. Searching 47 defects again, with three times the random moves, found a state that was over 0.1 eV lower at 5 of their 154 stable charges (3%), all in oxides.", "definitions": "Couplings are for H = S·A·I, with the state's whole spin S, and include the sign of the isotope's magnetic moment. The isotropic part a is the contact term. The axial part b is half of the dipolar principal value of largest size, so an axial tensor has a + 2b along its axis and a − b across it. At g = 2, 28.0 MHz splits a line by 1 mT. Vzz is the electric field gradient's principal value of largest size, and η is |Vxx − Vyy|/|Vzz|. In the methods other than HSE06, b and Vzz are from the principal values whose axes lie nearest to HSE06's. An atom's spin is the net spin, in electrons, of all the space that is nearer to it than to any other atom, so a vacancy's is shared among its neighbours. The parts by angular momentum are those within its PAW sphere, which misses much of a diffuse orbital and can take in some of a neighbour's. Places are in Å from the defect's middle. They and the axes are in the Cartesian frame of the primitive cell below. A small v is a vacancy.", "notes": ["In the search this charge was never the lowest, at any Fermi level in the gap, so it would be seen only out of equilibrium, as after light or irradiation.", "Spin lies in the d shell of Ru. Except in high-spin d⁵ and octahedral d³, the missing orbital term can change its couplings by up to a factor of three, or even their sign.", "The quadrupole coupling of Ru may be somewhat off, through its PAW file."], "structure_in_HSE06": {"in_words": "One Ru lies 0.94 Å from a 7-fold site of Hf, with 4 O at 2.02 to 2.13 Å and 1 Hf at 2.67 Å.", "atoms_as_element_x_y_z_spin": ["Ru 0.00 0.00 0.00 0.94", "O 0.91 1.78 0.32 0.00", "O -1.01 -1.69 -0.60 0.00", "O -1.57 1.15 -0.78 0.00", "O 1.56 -0.99 1.06 0.01", "Hf 0.22 2.12 -1.60 -0.02", "Hf -1.99 -0.42 -2.10 -0.01", "O 1.47 0.74 -2.50 0.03"]}, "spin_on_all_atoms_by_element": {"HSE06": {"Hf": -0.03, "O": 0.09, "Ru": 0.94}, "DD-PBE0": {"Hf": -0.03, "O": 0.1, "Ru": 0.94}, "r²SCAN": {"Hf": -0.03, "O": 0.1, "Ru": 0.93}, "PBEsol": {"Hf": -0.03, "O": 0.12, "Ru": 0.91}}, "isotopes": {"¹⁰¹Ru": {"I": "5/2", "γ/2π_MHz/T": -2.195, "Q_barn": 0.46, "natural_abundance_percent": 17.06, "tests_on_radicals": {"with pure d spin": {"all_electron_a_in_HSE06_MHz": 149, "VASP's_error_percent": {"HSE06": 1, "r²SCAN": 4, "PBEsol": 0}}}}, "¹⁷O": {"I": "5/2", "γ/2π_MHz/T": -5.774, "Q_barn": -0.0256, "natural_abundance_percent": 0.038, "tests_on_radicals": {"with s-like spin": {"all_electron_a_in_HSE06_MHz": -275, "VASP's_error_percent": {"HSE06": 3, "r²SCAN": 15, "PBEsol": 6}}, "with pure p spin": {"all_electron_a_in_HSE06_MHz": -58.8, "VASP's_error_percent": {"HSE06": 5, "r²SCAN": 69, "PBEsol": 19}}, "VASP's_error_in_b_in_HSE06_percent": 2}}, "¹⁷⁷Hf": {"I": "7/2", "γ/2π_MHz/T": 1.728, "Q_barn": 3.37, "natural_abundance_percent": 18.6, "tests_on_radicals": {"with pure d spin": "none", "with s-like spin": {"all_electron_a_in_HSE06_MHz": 511, "VASP's_error_percent": {"HSE06": 10, "r²SCAN": 10, "PBEsol": 12}}, "VASP's_error_in_b_in_HSE06_percent": -7}}}, "about_the_shells": "No symmetry was imposed on the runs. The approximate point group has those of the crystal's operations that keep the nearby atoms within 0.07 Å (0.2 Å in a flexible network, if its bonds match), and the main spins and their couplings within 15%, in HSE06 or on a mesh if one was run. Spins and tensors are averaged over it, since the supercell and its k-point often have less symmetry than the defect. Where they split like nuclei by more than that, the group found is too low. A shell is the nuclei of one element that lie about as far from the defect's middle and whose principal values match within about 5% of the largest, by symmetry or by chance. Its values are their mean, and its place, neighbours and axis are those of one of them. Only the defect's own atoms, those with the most spin and the most strongly coupled are given, and none that lies nearly as close to the defect's image in the next cell. The values are for one frozen structure, whose spin can be gathered on fewer atoms than ESR finds. A real centre that hops or tunnels between like distortions shows their average, and one on another of the host's sites may differ.", "approximate_point_group": "C1", "shells": [{"nucleus": "¹⁰¹Ru", "count": 1, "role": "the defect's own and the one with the most spin in HSE06", "place_Å": "0.00 0.00 0.00", "neighbours": "4 O at 2.02 to 2.13 Å and 1 Hf at 2.67 Å", "spin_on_each_atom": {"HSE06": 0.938, "DD-PBE0": 0.936, "r²SCAN": 0.933, "PBEsol": 0.905}, "spin_in_its_sphere_in_HSE06": {"s": 0.022, "p": 0.001, "d": 0.778}, "isotropic_a_MHz": {"HSE06": -159, "DD-PBE0": -158, "r²SCAN": -151, "PBEsol": -193}, "core's_part_of_a_in_HSE06_MHz": 18.3, "axial_b_MHz": {"HSE06": -24.2, "DD-PBE0": -24.5, "r²SCAN": -20.9, "PBEsol": -26.9}, "principal_values_in_HSE06_MHz": [-207, -146, -122], "axis_of_b_in_HSE06": "-0.57 0.28 0.77", "quadrupole_coupling_eQVzz/h_MHz": {"HSE06": -164, "DD-PBE0": -164, "r²SCAN": -160, "PBEsol": -156}, "η_in_HSE06": 0.89}, {"nucleus": "¹⁷O", "count": 1, "place_Å": "1.47 0.74 -2.50", "from_the_nearest_atom_with_the_most_spin_Å": 2.99, "neighbours": "3 Hf at 2.02 to 2.12 Å", "spin_on_each_atom": {"HSE06": 0.025, "DD-PBE0": 0.026, "r²SCAN": 0.027, "PBEsol": 0.028}, "spin_in_its_sphere_in_HSE06": {"s": 0.001, "p": 0.014}, "isotropic_a_MHz": {"HSE06": -11.6, "DD-PBE0": -11.5, "r²SCAN": -12.4, "PBEsol": -10.2}, "core's_part_of_a_in_HSE06_MHz": 2.29, "axial_b_MHz": {"HSE06": -3.23, "DD-PBE0": -3.28, "r²SCAN": -3.53, "PBEsol": -3.6}, "principal_values_in_HSE06_MHz": [-18.1, -8.48, -8.28], "axis_of_b_in_HSE06": "-0.36 -0.40 0.84", "quadrupole_coupling_eQVzz/h_MHz": {"HSE06": 1.12, "DD-PBE0": 1.08, "r²SCAN": 0.96, "PBEsol": 0.83}, "η_in_HSE06": 0.44}, {"nucleus": "¹⁷O", "count": 1, "place_Å": "1.92 -1.95 -1.47", "from_the_nearest_atom_with_the_most_spin_Å": 3.11, "neighbours": "3 Hf at 2.05 to 2.15 Å", "spin_on_each_atom": {"HSE06": 0.022, "DD-PBE0": 0.023, "r²SCAN": 0.024, "PBEsol": 0.028}, "spin_in_its_sphere_in_HSE06": {"s": 0.001, "p": 0.012}, "isotropic_a_MHz": {"HSE06": -9.76, "DD-PBE0": -9.79, "r²SCAN": -11.4, "PBEsol": -10.3}, "core's_part_of_a_in_HSE06_MHz": 1.91, "axial_b_MHz": {"HSE06": -2.72, "DD-PBE0": -2.77, "r²SCAN": -3.12, "PBEsol": -3.23}, "principal_values_in_HSE06_MHz": [-15.2, -7.07, -7.01], "axis_of_b_in_HSE06": "-0.55 0.70 0.45", "quadrupole_coupling_eQVzz/h_MHz": {"HSE06": -0.78, "DD-PBE0": -0.74, "r²SCAN": -0.62, "PBEsol": -0.55}, "η_in_HSE06": 0.69}, {"nucleus": "¹⁷O", "count": 1, "place_Å": "-2.02 1.26 2.04", "from_the_nearest_atom_with_the_most_spin_Å": 3.13, "neighbours": "3 Hf at 2.04 to 2.15 Å", "spin_on_each_atom": {"HSE06": 0.02, "DD-PBE0": 0.021, "r²SCAN": 0.022, "PBEsol": 0.025}, "spin_in_its_sphere_in_HSE06": {"s": 0.001, "p": 0.009}, "isotropic_a_MHz": {"HSE06": -9.79, "DD-PBE0": -9.84, "r²SCAN": -11.3, "PBEsol": -10.0}, "core's_part_of_a_in_HSE06_MHz": 1.47, "axial_b_MHz": {"HSE06": -2.21, "DD-PBE0": -2.25, "r²SCAN": -2.6, "PBEsol": -2.63}, "principal_values_in_HSE06_MHz": [-14.2, -7.61, -7.56], "axis_of_b_in_HSE06": "0.65 -0.40 -0.64", "quadrupole_coupling_eQVzz/h_MHz": {"HSE06": 1.0, "DD-PBE0": 0.95, "r²SCAN": 0.78, "PBEsol": 0.69}, "η_in_HSE06": 0.25}, {"nucleus": "¹⁷⁷Hf", "count": 1, "place_Å": "0.22 2.12 -1.60", "from_the_nearest_atom_with_the_most_spin_Å": 2.67, "neighbours": "7 O at 2.07 to 2.33 Å and 1 Ru at 2.67 Å", "spin_on_each_atom": {"HSE06": -0.017, "DD-PBE0": -0.017, "r²SCAN": -0.016, "PBEsol": -0.015}, "spin_in_its_sphere_in_HSE06": {"d": -0.016}, "isotropic_a_MHz": {"HSE06": -4.16, "DD-PBE0": -4.25, "r²SCAN": -4.12, "PBEsol": -4.72}, "axial_b_MHz": {"HSE06": -0.39, "DD-PBE0": -0.4, "r²SCAN": -0.31, "PBEsol": -0.36}, "principal_values_in_HSE06_MHz": [-4.95, -4.07, -3.47], "axis_of_b_in_HSE06": "-0.24 0.91 -0.35"}, {"nucleus": "¹⁷O", "count": 1, "place_Å": "0.45 0.65 3.03", "from_the_nearest_atom_with_the_most_spin_Å": 3.13, "neighbours": "2 Hf at 1.93 to 1.94 Å", "spin_on_each_atom": {"HSE06": 0.006, "DD-PBE0": 0.006, "r²SCAN": 0.006, "PBEsol": 0.008}, "spin_in_its_sphere_in_HSE06": {"p": 0.003}, "isotropic_a_MHz": {"HSE06": -2.63, "DD-PBE0": -2.63, "r²SCAN": -2.9, "PBEsol": -2.66}, "core's_part_of_a_in_HSE06_MHz": 0.46, "axial_b_MHz": {"HSE06": -0.9, "DD-PBE0": -0.92, "r²SCAN": -0.99, "PBEsol": -1.1}, "principal_values_in_HSE06_MHz": [-4.43, -1.75, -1.7], "axis_of_b_in_HSE06": "0.25 0.16 0.96", "quadrupole_coupling_eQVzz/h_MHz": {"HSE06": 1.33, "DD-PBE0": 1.31, "r²SCAN": 1.26, "PBEsol": 1.11}, "η_in_HSE06": 0.56}, {"nucleus": "¹⁷O", "count": 1, "place_Å": "-1.50 -1.69 2.18", "from_the_nearest_atom_with_the_most_spin_Å": 3.14, "neighbours": "3 Hf at 2.04 to 2.13 Å", "spin_on_each_atom": {"HSE06": 0.005, "DD-PBE0": 0.005, "r²SCAN": 0.005, "PBEsol": 0.005}, "spin_in_its_sphere_in_HSE06": {"p": 0.001}, "isotropic_a_MHz": {"HSE06": -2.41, "DD-PBE0": -2.43, "r²SCAN": -2.51, "PBEsol": -2.23}, "core's_part_of_a_in_HSE06_MHz": 0.19, "axial_b_MHz": {"HSE06": -0.59, "DD-PBE0": -0.59, "r²SCAN": -0.61, "PBEsol": -0.59}, "principal_values_in_HSE06_MHz": [-3.58, -1.85, -1.79], "axis_of_b_in_HSE06": "0.38 0.70 -0.61", "quadrupole_coupling_eQVzz/h_MHz": {"HSE06": 0.72, "DD-PBE0": 0.71, "r²SCAN": 0.71, "PBEsol": 0.67}, "η_in_HSE06": 0.99}, {"nucleus": "¹⁷O", "count": 1, "place_Å": "-1.01 -1.69 -0.60", "from_the_nearest_atom_with_the_most_spin_Å": 2.06, "neighbours": "3 Hf at 2.04 to 2.20 Å and 1 Ru at 2.06 Å", "spin_on_each_atom": {"HSE06": 0.004, "DD-PBE0": 0.004, "r²SCAN": 0.004, "PBEsol": 0.007}, "spin_in_its_sphere_in_HSE06": {"p": -0.003}, "isotropic_a_MHz": {"HSE06": 1.7, "DD-PBE0": 1.58, "r²SCAN": 1.7, "PBEsol": 0.86}, "core's_part_of_a_in_HSE06_MHz": -0.43, "axial_b_MHz": {"HSE06": -0.57, "DD-PBE0": -0.58, "r²SCAN": -0.85, "PBEsol": -0.8}, "principal_values_in_HSE06_MHz": [2.62, 1.94, 0.55], "axis_of_b_in_HSE06": "-0.48 0.62 0.63", "quadrupole_coupling_eQVzz/h_MHz": {"HSE06": -1.49, "DD-PBE0": -1.51, "r²SCAN": -1.52, "PBEsol": -1.76}, "η_in_HSE06": 0.23}], "agreement_between_methods": {"about": "Each is against HSE06. The overlap is 1 − Σ|s − s′|/Σ(|s| + |s′|) over all atoms, and is 1 where their spins are the same. The counts and the mean are over the shells above that have a principal value of 5 MHz or more in HSE06, and the mean is of the changes' sizes, in the principal value whose axis lies nearest to that of HSE06's largest. DD-PBE0 has nearly HSE06's share of exact exchange in this host, so their agreement is little test.", "DD-PBE0": {"overlap_of_the_atoms'_spins": 1.0, "shells_with_the_same_sign_of_a": "4 of 4", "same_strongest_shell": true, "mean_change_in_the_largest_principal_value_percent": 1}, "r²SCAN": {"overlap_of_the_atoms'_spins": 0.99, "shells_with_the_same_sign_of_a": "4 of 4", "same_strongest_shell": true, "mean_change_in_the_largest_principal_value_percent": 12}, "PBEsol": {"overlap_of_the_atoms'_spins": 0.97, "shells_with_the_same_sign_of_a": "4 of 4", "same_strongest_shell": true, "mean_change_in_the_largest_principal_value_percent": 10}}, "host_crystal": {"space_group": "P2_1/c", "primitive_cell_Å": ["5.1136 0.0000 -0.0068", "0.0000 5.1816 0.0000", "-0.8647 0.0000 5.2237"], "supercell_matrix": [[-1, 2, -1], [1, 2, 1], [2, -1, -1]], "nearest_image_Å": 12.4}, "run_times": ["a rough start in PBEsol or PBEsol+U, an HSE06 relaxation, and the couplings in HSE06 and then in the three other methods, in VASP (144 atoms): 11,059 s on 16 vCPUs (AMD EPYC)."]}